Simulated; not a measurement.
{"step": "CH3F* → CH3* + F*", "face": "Rh(100)", "about": "Part of a network of reactions for the thermal atomic layer deposition of Rh on itself. The slab was cut from the crystal at rev-vdW-DF2's lattice (a = 3.811 Å), and is 7.6 Å thick, with its lowest 60% of atoms held. In rev-vdW-DF2 its surface energy is 14% above that of the lowest face that was tried, (111). In rev-vdW-DF2's tests of this slab with Cl, CO and an adatom, a finer k-mesh than the energies' moved an energy of adsorption by up to 0.01 eV (0.6%), a wider cell (where the site was the same) by 0.007 eV (0.4%), and more held layers by 0.02 eV (1.1%), where the percentages are of those energies' mean size.", "method": "Plane-wave PAW DFT in our DFT code. rev-vdW-DF2 made the structures and vibrations, from starts that learned potentials proposed, and r²SCAN+rVV10, optB88-vdW and RPBE are single points on those structures. optB88-vdW is close kin to rev-vdW-DF2, so their agreement shows little, and RPBE has no dispersion, so it binds large fragments too weakly. A star marks what is adsorbed. Each fragment is alone in its cell on a clean face, where a film that grows is crowded and rough. Energies are electronic, with no zero-point energy unless they say so. The slab is Rh80, with its lowest 48 atoms held, in a cell of 1.16 nm² by 25 Å, with a dipole correction. Its k-mesh is 2×2 shifted for structures and 3×3 for energies, which are extrapolated from a Gaussian smearing of 0.2 eV. Each energy had a search for lower electronic states. rev-vdW-DF2's also tested for a magnet, and the other methods have spin only where it found one. Wavenumbers are with the slab held still, so by the reduced mass the stretch of a bond to one of its atoms is too low, by up to about half where that atom is much the lighter. Reactants and products are each at their lowest found, and apart, from runs that aren't among those timed here. Free molecules and solids were relaxed in rev-vdW-DF2 too, in cells and meshes of their own, and each method has one cutoff for them and the slab. Atoms count as bonded within 1.22 times the sum of their covalent radii plus 0.1 Å, and hollows of different stacking aren't told apart.", "search": "The learned potential PET-MAD began 36 scans and 80 guesses with the bonds half made, and refined the lowest. Another learned potential climbed from 32 copies of the lowest tops. DFT tried 3 of the lowest paths, and a lower one may exist. Moves between sites and conformers are taken to be faster than the step. One calculator jumped between all these structures, which is the likely cause of any warning on its trajectory's energy.", "known_errors": ["Against 15 barriers of small molecules on Ru, Rh, Ir and NiAl, derived from measurements (three are those of functionals that match molecular beams, one of them RPBE), the mean absolute error was 0.41 eV (46% of the mean size) in rev-vdW-DF2, 0.50 (55%) in r²SCAN+rVV10, 0.35 (39%) in optB88-vdW and 0.16 (18%) in RPBE. On average rev-vdW-DF2 put the 7 from the gas 0.56 eV (77%) too low, the 5 splittings on the surface 0.29 eV (31%) too low and the 3 recombinations 0.28 eV (22%) too high. In rev-vdW-DF2, 29 differences between them of over 0.2 eV (0.87 on average) were 58% off, and 86% had the right sign. So rev-vdW-DF2 missed our pass mark (0.2 eV and 25%, with differences under 50% off and 85% right in sign). RPBE met it. Trends between faces are barely tested. No measured case had a halogen, a precursor or a large ligand, or was on Mo or a silicide.", "A random 162 steps were searched again on PET-MAD alone, about three times as hard and from another seed. In rev-vdW-DF2 its top was over 0.1 eV lower (about 14% of a typical barrier) in 24, and that much higher in 11. Only 10 of the lower ones were converged saddles that lead to the products, and those were at most 0.5 eV lower.", "As a test of the program alone, VASP made r²SCAN+rVV10 single points on the same structures for 1099 steps of smaller fragments without spin. Its barriers differed from our DFT code's by a mean 0.004 eV (0.6% of their mean size), and by at most 0.03."], "outcome": "The top is a saddle that was converged on DFT's forces, with a negative curvature along its mode. DFT relaxations from its two sides gave the structures before and after it. Those could stop at 0.05 eV/Å, so either may be a shelf and no true minimum.", "top_above_the_reactants_eV": {"rev-vdW-DF2": 1.35, "r²SCAN+rVV10": 1.35, "optB88-vdW": 1.33, "RPBE": 1.61, "range": "0.28 eV, 20% of their mean size (0.02 eV without RPBE)"}, "top_above_the_free_molecule_eV": {"rev-vdW-DF2": 1.11, "r²SCAN+rVV10": 0.99, "optB88-vdW": 1.03, "RPBE": 1.73, "range": "0.74 eV, 61% of their mean size (0.12 eV without RPBE)", "signs": "agree"}, "reaction_energy_eV": {"rev-vdW-DF2": -0.75, "r²SCAN+rVV10": -1.01, "optB88-vdW": -0.71, "RPBE": -0.39, "range": "0.62 eV, 87% of their mean size (0.30 eV without RPBE)", "signs": "agree"}, "rates": {"about": "By transition-state theory, at kT/h over the highest in free energy of the top and the two sides, with no tunnelling, diffusion or count of equivalent paths. Where two fragments meet, a constant is per site, and is to be multiplied by both coverages. The adsorbate's atoms vibrate harmonically on a rigid slab, with imaginary modes and those under 50 cm⁻¹ raised to that, which understates the entropy of what is loosely bound.", "°C": [200, 300, 400], "forward": {"rev-vdW-DF2_zero_point_change_to_the_top_eV": -0.12, "rev-vdW-DF2_prefactor_over_the_top_at_300_°C_per_s": "4.3e+12", "log10_rate_constant_per_s": {"rev-vdW-DF2": [-0.6, 1.8, 3.5], "r²SCAN+rVV10": [-0.6, 1.8, 3.5], "optB88-vdW": [-0.3, 2.0, 3.6], "RPBE": [-3.3, -0.5, 1.5], "range": [3.0, 2.5, 2.1], "range_without_RPBE": [0.3, 0.2, 0.1]}}, "backward": {"rev-vdW-DF2_zero_point_change_to_the_top_eV": 0.0, "rev-vdW-DF2_prefactor_over_the_top_at_300_°C_per_s": "2.5e+14", "log10_rate_constant_per_s": {"rev-vdW-DF2": [-8.1, -4.1, -1.3], "r²SCAN+rVV10": [-10.8, -6.4, -3.2], "optB88-vdW": [-7.4, -3.5, -0.8], "RPBE": [-7.0, -3.2, -0.5], "range": [3.8, 3.2, 2.7], "range_without_RPBE": [3.4, 2.9, 2.4]}}, "from_the_gas": {"about": "Of an ideal gas that is trapped at every collision, and then either leaves or takes this step, on 15 sites a nm².", "collisions_per_site_and_s_at_10_Pa": [14000.0, 13000.0, 12000.0], "log10_chance_per_collision": {"rev-vdW-DF2": [-12.6, -10.5, -9.0], "r²SCAN+rVV10": [-11.4, -9.5, -8.1], "optB88-vdW": [-11.8, -9.8, -8.4], "RPBE": [-19.3, -16.0, -13.6], "range": [7.9, 6.5, 5.5], "range_without_RPBE": [1.2, 1.0, 0.9]}}}, "in_rev-vdW-DF2": {"apart": {"CH3F*": "no bond to the slab", "CH3*": "C to 2 Rh; H to 1 Rh", "F*": "F to 2 Rh"}, "along_the_path": {"before": {"eV_against_the_top_on_the_structures_mesh": -1.33, "parting_C1–F5_Å": 1.42, "bonded": "no bond to the slab"}, "top": {"eV_against_the_top_on_the_structures_mesh": 0.0, "parting_C1–F5_Å": 1.93, "bonded": "F to 2 Rh"}, "after": {"eV_against_the_top_on_the_structures_mesh": -1.99, "parting_C1–F5_Å": 2.84, "bonded": "C to 2 Rh; H to 1 Rh; F to 2 Rh"}}, "at_the_top": {"bonds_to_the_slab_Å": {"F5–Rh(s)": [2.21, 2.31]}, "own_bonds_Å": {"C1–H2": 1.09, "C1–H3": 1.09, "C1–H4": 1.09}, "bader_charge_e": -0.28, "bader_charges_e": {"C1": 0.05, "H2": 0.08, "H3": 0.1, "H4": 0.08, "F5": -0.59}, "work_function_eV": {"clean": 5.37, "with_it": 4.95}, "d_band_centre_of_the_bonded_atoms_when_clean_eV": -1.69, "largest_move_of_a_slab_atom_Å": 0.11, "wavenumbers_cm-1": "501i 62i 42 60 89 143 256 616 710 1058 1346 1373 2987 3140 3166", "structure_Å": "C1 0.00 0.00 2.71; H2 0.92 -0.51 2.41; H3 0.06 0.63 3.59; H4 -0.94 -0.52 2.55; F5 -0.17 1.70 1.81; Rh(s) -0.07 0.17 0.08; Rh(s) -0.07 3.01 0.04"}}, "notes": ["In RPBE the reactant lies above the free molecule at this structure, so that method's rates here mean little.", "No barrier was sought between the gas and its adsorbed state."], "run_times": ["a search for a fragment's poses with the learned potential PET-MAD (85 atoms): 238 s on 16 vCPUs (AMD EPYC).", "a search for a step's saddles with the learned potential PET-MAD (85 atoms): 5,388 s on 16 vCPUs (Intel Xeon).", "rev-vdW-DF2 search for a saddle and its ends in our DFT code, with the learned potential PET-MAD choosing the steps, 2 runs (85 atoms): 411 to 5,574 s each on 16 vCPUs (AMD EPYC).", "rev-vdW-DF2 relaxation of a slab in our DFT code (80 atoms): 67 s on 16 vCPUs (Intel Xeon).", "rev-vdW-DF2 single point on a slab in our DFT code, with a search for lower electronic states, 3 runs (80 to 85 atoms): 36 to 509 s each on 16 vCPUs (AMD EPYC).", "r²SCAN+rVV10 single point on a slab in our DFT code, with a search for lower electronic states, 2 runs (80 to 85 atoms): 157 to 239 s each on 16 vCPUs (AMD EPYC).", "optB88-vdW single point on a slab in our DFT code, with a search for lower electronic states, 2 runs (80 to 85 atoms): 129 to 196 s each on 16 vCPUs (Intel Xeon).", "RPBE single point on a slab in our DFT code, with a search for lower electronic states, 2 runs (80 to 85 atoms): 127 to 153 s each on 16 vCPUs (Intel Xeon).", "searches for saddles and their ends with a learned potential, and not DFT (85 atoms): 28 s on one shared H100.", "rev-vdW-DF2 force constants of an adsorbate by finite differences in our DFT code (85 atoms): 1,220 s on 16 vCPUs (Intel Xeon)."]}